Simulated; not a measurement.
{"formula": "BiSe2", "space_group": "C2/m", "property": "refractive index and optical absorption", "method": {"name": "r²SCAN+rVV10 by independent particles, moved to HSE06's gap, without excitons, local fields, phonons or spin–orbit coupling", "program": "dft", "known_error": "In our test on PbTe, whose gap spin–orbit coupling nearly closes, this method falsely made it a solar cell of 28% efficiency."}, "notes": ["Local fields would lower the index and the absorption most for light polarised perpendicular to its layers. In our tests on four layered semiconductors, that index less the one within the layers was 0.2 to 0.6 too high, so a large birefringence may be half the real one, and a small one many times too small or of the wrong sign. If p, d or f levels of Bi form a band edge, spin–orbit coupling mixes them, which can shrink the spread between polarisations.", "The onsets share the error of HSE06's gap. In our tests on 56 compounds of Tl, Pb or Bi, HSE06 without spin–orbit coupling missed the measured gap by 0.5 eV on average, and was usually too wide.", "Coordinates of k are in the reciprocal axes of the conventional cell.", "The remaining notes are on the crystal's structure and ground state.", "The ground state's two gaps alone don't show whether spin–orbit coupling has inverted the bands.", "Without spin–orbit coupling, the gap in r²SCAN+rVV10 of a compound of Pb, Bi or Po can be far wider than the real one, as it is in PbTe and Bi₂Te₃.", "With spin–orbit coupling a gap in r²SCAN+rVV10 is usually too narrow, unless the bands are inverted, so it needn't be nearer the real one than the gap without."], "caution": "Some of these results are doubtful; see the notes after them.", "values": {"refractive_index_at_long_wavelengths": 3.82, "electronic_permittivity": 14.6, "refractive_index_at_589_nm": 4.76, "refractive_index_at_589_nm_by_polarisation": {"along b": 4.45, "nearly perpendicular to the ab plane": 4.22, "at 4° from a": 5.61}, "birefringence_at_long_wavelengths": 0.603, "birefringence_at_589_nm": 1.389, "abbe_number": null, "onset_of_direct_absorption_at_1_per_μm_eV": 1.3, "onset_above_band_gap_eV": 0.06, "onset_of_direct_absorption_at_10_per_μm_eV": 1.72, "direct_absorption_at_589_nm_per_μm": 25, "efficiency_of_an_ideal_solar_cell_0.5_μm_thick_by_direct_absorption_percent": 30.5}, "structure": {"cell": {"a": 16.75, "b": 4.163, "c": 12.068, "beta": 127.48}, "sites": [["Bi", "4i", 0.1102, 0, 0.3941], ["Bi", "4i", 0.1988, 0, 0.0945], ["Se", "4i", 0.1551, 0, 0.8367], ["Se", "4i", 0.2895, 0, 0.6558], ["Se", "4i", 0.4152, 0, 0.4567], ["Se", "4i", 0.4635, 0, 0.0591]], "relaxed_in": "r²SCAN+rVV10", "starting_structure": "a calculated one from the Materials Project"}, "ground_state": {"method": "r²SCAN+rVV10", "program": "dft", "energy_above_hull_meV_per_atom": 15, "magnetic_order": "none"}, "notes_on_the_results": {"notes": ["Spin–orbit coupling takes much of HSE06's gap, so this spectrum, which lacks it, may be far from the real one.", "Every transition is moved up by 0.31 eV, which makes the least direct gap 1.30 eV, as in HSE06. The band gap in HSE06 is 1.24 eV, and without phonons nothing is absorbed between the two.", "The transition across r²SCAN+rVV10's least direct gap, at a point near k = (0.94, 0.27, −0.54), is allowed: its Kane energy 2|p|²/m is 1.9 eV, as a mean over polarisations.", "Some polarisation reaches 1 per μm at 1.30 eV, and at 1.67 eV all of them do, a spread of 0.38 eV.", "Up to 8 eV, the mean ε₂, smoothed, has a peak of 22 at 3.6 eV.", "Light of 589 nm lies above the direct gap, so the index there is the real part of a complex one, which we haven't tested and which can change fast with the wavelength. The mean index doesn't rise from 656 nm to 486, where it is 4.78 and 4.38, so it has no Abbe number.", "Sunlight (AM1.5G) offers 38.0 mA/cm² above the band gap of 1.24 eV, of which a film 500 nm thick on a mirror, with no reflection at its front, absorbs 35.2. With only the radiative loss of a perfect absorber with that gap, a film's efficiency would be 30.5%.", "Spin–orbit coupling, which is left out, narrows the least direct gap by 0.40 eV, and may move the onsets by as much. A solar cell's efficiency could be far from this one."]}, "run_times": {"this_property": ["HSE06 single point with band energies (12 atoms, 54 k-points, bands at 4 k-points): 5.2 min on 16 vCPUs (Intel Xeon).", "r²SCAN+rVV10 single point with independent-particle optics, 2 runs (12 atoms, 60 k-points): 65 s (1 k-point for the optics, 19 empty bands) and 33 min (60 empty bands) on 4 vCPUs (Intel Xeon).", "Together these used 3.7 vCPU-hours."]}}